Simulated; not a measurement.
{"formula": "RbKNpBr6", "space_group": "P-31c", "property": "relaxed structure and formation energy", "method": {"name": "r²SCAN+rVV10", "program": "dft", "known_error": "On compounds of Pa to Cm in our tests, with or without rVV10, it missed over 50 measured formation enthalpies by 0.07 to 0.08 eV per atom and 147 volumes by 2.2% on average."}, "notes": ["A learned potential took the relaxation's first steps, and DFT finished it. No distortion of lower symmetry was looked for, except any that an order of spins or orbitals brings, so the crystal may be unstable against one.", "The values with spin–orbit coupling rest on a further run, with no atom moved and the spins started along c. All the others leave it out. With Pa to Cm we haven't tested the coupling's effect on the formation energy against measurement, and it can differ much between functionals and between programs.", "The hull is built from a list of measured and predicted phases of these elements, in the same method. Most of those were relaxed by a learned potential and then loosely by DFT, which in a few left the potential's cell as it was.", "In our tests the cohesive energies of Th to Cm missed by up to 1 eV per atom.", "The formation energy is relative to bcc Rb, bcc K, α-Np and solid Br₂.", "Our list of phases has no other structure of this formula, so none was compared.", "A partly filled 5f shell has several states in r²SCAN, and a calculation can end in one that is up to 0.1 eV per atom above the lowest, with another gap and another ranking of the magnetic orders.", "The moments on neptunium are the spins alone, without the orbital moment, which opposes the spin and is usually as large or larger. The real moments on neptunium, and their order, may be quite different, or they may vanish.", "Neptunium has no stable isotope, so this crystal is radioactive.", "With spin–orbit coupling a gap in r²SCAN+rVV10 is usually too narrow, so it needn't be nearer the real one than the gap without.", "r²SCAN+rVV10 can choose the wrong magnetic order, or give one to a crystal that really has none."], "caution": "Some of these results are doubtful; see the notes after them.", "values": {"formation_energy_eV_per_atom": -1.81, "energy_above_hull_meV_per_atom": 50, "cohesive_energy_eV_per_atom": 3.54, "band_gap_eV": 1.69, "gap_is_direct": true, "least_direct_gap_eV": 1.69, "density_g_per_cm3": 3.88, "volume_Å3_per_atom": 40.01, "magnetic_order": "ferromagnetic", "kind_of_order_is_decided_in_this_method": false, "net_moment_μB_per_formula_unit": 3.0, "formation_energy_with_spin_orbit_eV_per_atom": -1.805, "band_gap_with_spin_orbit_eV": 1.52, "dimensions_of_bonding": 3, "is_polar": false, "nearest_neighbours_Å": {"Np–Br": 2.77, "K–Br": 3.26, "Rb–Br": 3.38}, "neighbours": {"Rb": "6 Br at 3.38 Å [RbBr₆ octahedron, angles 82 to 98°]", "K": "6 Br at 3.26 Å [KBr₆ octahedron, angles 72 to 98°]", "Np": "6 Br at 2.77 Å [NpBr₆ octahedron]", "Br": "1 Np at 2.77 Å, 1 K at 3.26 Å and 1 Rb at 3.38 Å"}, "lowest_mixture_of_other_formulas": [{"formula": "K2NpBr6", "space_group": "P2_1/c", "share_of_atoms": 0.5, "formation_energy_eV_per_atom": -1.847, "structure_is_from": "Alexandria"}, {"formula": "Rb2NpBr6", "space_group": "P4/mnc", "share_of_atoms": 0.5, "formation_energy_eV_per_atom": -1.873, "structure_is_by_analogy": true}], "energy_above_that_mixture_meV_per_atom": 50}, "structure": {"cell": {"a": 8.015, "c": 12.945}, "sites": [["Rb", "2b", 0, 0, 0], ["K", "2c", "1/3", "2/3", 0.25], ["Np", "2d", "2/3", "1/3", 0.25], ["Br", "12i", 0.0462, 0.3898, 0.6269]], "relaxed_in": "r²SCAN+rVV10", "before_relaxation": {"source": "a calculated one from the Alexandria database", "space_group": "P-31c", "cell": {"a": 8.134, "c": 13.866}, "sites": [["Rb", "2b", 0, 0, 0], ["K", "2c", "1/3", "2/3", 0.25], ["Np", "2d", "2/3", "1/3", 0.25], ["Br", "12i", 0.0508, 0.3906, 0.6341]]}}, "notes_on_the_results": {"notes": ["The magnetic order is undecided, since the lowest states are too close to rank with confidence. The spins lie 8.0 Å or more apart and hardly couple, so they would be paramagnetic at all but the lowest temperatures.", "The gap depends on the order: in r²SCAN+rVV10 and on the same k-points, another state, with opposed spins and no net moment, has a gap that is 0.10 eV wider.", "The band gap is direct, at Γ. Both edges of the gap belong to the majority spin. r²SCAN puts the filled 5f levels of neptunium too high and the empty ones too low, so the real gap may be much wider than r²SCAN's, as it was by 1.5 to 2 eV in our tests of three dioxides."]}, "run_times": {"relaxation_and_ground_state": ["The learned potential PET-OMat, first guess at the structure, which DFT may not use (18 atoms): 9 s on 4 vCPUs (Intel Xeon).", "r²SCAN+rVV10 single point, 4 runs (18 atoms, 18 k-points): from 36 s (light settings) to 2.6 min (spin-polarised) on 4 vCPUs (Intel Xeon), summing to 5.9 min.", "r²SCAN+rVV10 single point, 4 runs (spin-polarised, light settings): from 21 s (18 atoms, 32 k-points) to 80 s (36 atoms, 16 k-points) on 16 vCPUs (Intel Xeon), summing to 3.7 min.", "r²SCAN+rVV10 relaxation, 4 runs (18 atoms, spin-polarised): from 47 s (75 k-points, 2 steps) to 6.8 min (18 k-points, 11 steps) on 16 vCPUs, summing to 10 min.", "r²SCAN+rVV10 single point with band energies, 3 runs (18 atoms, spin-polarised): from 29 s (75 k-points, bands at 34 k-points) to 82 s (12 k-points, bands at 14 k-points) on 16 vCPUs, summing to 2.7 min.", "r²SCAN+rVV10+SOC single point with band energies, 2 runs (18 atoms, 12 k-points): 5.2 min (bands at 14 k-points) and 6.6 min (with a search for the band edges over many further k-points) on 16 vCPUs.", "Together these used 8.0 vCPU-hours."]}}